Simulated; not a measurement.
{"formula": "HfO2", "space_group": "Pnma", "property": "point defect", "of": {"defect": "Zr on Hf's site"}, "method": {"name": "HSE06 supercell at one k-point, with the atoms held where r²SCAN left them after a search in PBEsol, and corrected for its size", "program": "VASP 6.6.1, with our DFT code for the band gap and the permittivities, and pydefect 0.10.1 for the correction", "known_error": "Twelve levels of V to Ni in five semiconductors, none an oxide or halide, lay 0.2 eV too near the valence band on average and up to 0.75; those tests had no 4d or 5d guest."}, "notes": ["Charges from +2 to −2 were calculated, in a supercell of 96 atoms whose images lie 10.8 Å apart. There, at one mean-value k-point, away from Γ, VASP relaxed 16 defect structures with PBEsol, and then, with r²SCAN, the best at each charge that the defect held. A relaxation stops, often at its first step in the second functional, once it is predicted to gain under 4 meV more in the first or 8 meV in the second, and that gain is counted. One that runs out of steps may have up to 50 meV left. The size correction (after Kumagai and Oba) uses a static permittivity of 25 to 27 by axis.", "Where Zr has a partly filled d or f shell, its levels are less sure, since its structures and spins come from semilocal functionals, and a hybrid too can misplace such a shell.", "An electron that might trap itself beside it wasn't sought. This Zr has no valence electron left to give once the defect's charge is 0, so at +2 the further holes are on the host's atoms. Only the nearest neighbours are listed, so longer bonds may be left out.", "The remaining notes are on the crystal's structure and ground state.", "The gap in r²SCAN is typically 20 to 30% too narrow, by our tests."], "caution": "Some of these results are doubtful; see the notes after them.", "structure": {"cell": {"a": 5.541, "b": 3.317, "c": 6.468}, "sites": [["Hf", "4c", 0.2479, 0.25, 0.109], ["O", "4c", 0.3602, 0.25, 0.4244], ["O", "4c", 0.4775, 0.25, 0.8404]], "relaxed_in": "r²SCAN", "starting_structure": "a calculated one from the Materials Project"}, "values": {"host_band_gap_eV": 4.98, "stable_charges": null, "transition_levels": [{"charges": "+2/0", "above_valence_band_eV": null, "below_conduction_band_eV": null}]}, "ground_state": {"method": "r²SCAN", "program": "our DFT code", "energy_above_hull_meV_per_atom": 116, "magnetic_order": "none"}, "notes_on_the_results": {"notes": ["VASP then ran HSE06 on three of the defect's structures and on the perfect cell, with the atoms held. Those are the states that were stable in r²SCAN or might become so, with any other spin that lay lowest in PBEsol but that neither of the two could hold, and the hybrid hasn't tested any other charge. The valence-band top is the perfect cell's highest level, moved by r²SCAN's step from its k-point to the true top, and the gap of 5.0 eV is HSE06's by our DFT code. These values leave out spin–orbit coupling, which narrows the ground state's gap by 0.05 eV.", "The study in r²SCAN has these doubts. A hole traps itself beside it by 0.35 eV, and in the perfect crystal by 0.35 eV, so the defect hardly binds it, and the energy and levels at a charge of +1 aren't counted. Whether a charge more positive than 0 is stable isn't known, since that turns on an energy that this method can't give. The hybrid ran only on its structures, so a level beside a charge of +1 isn't settled here either.", "As the Fermi level rises through the gap, the defect's charge seems to go from +2 to 0. (+2/0) isn't settled, and came out 0.41 eV above the valence-band top and 4.57 eV below the conduction-band bottom. It takes more than one electron at once (negative U), and there the charge +1 lies 0.20 eV higher. No negative state was found to be stable in the gap.", "Counting from the valence-band top, the study from r²SCAN's energies, in the same gap, has (+2/+1) at 0.23 eV; (+1/0) at 0.35 eV. That study's energy at a charge of +1 isn't plain r²SCAN's, whose self-interaction tends to spread a carrier. The trapped hole's energy is taken from its orbital, as calculated in the same structure without that carrier. Not all of that study's levels are settled.", "At a charge of 0, it has 9 O at 2.15 to 2.55 Å, where Hf had 9 O at 2.13 to 2.56 Å. At a charge of +2, it has 8 O at 2.04 to 2.61 Å, where Hf had 9 O at 2.13 to 2.56 Å (of which 1 O is now 2.84 Å away), and lies 0.3 Å off the site, and one O atom has moved 0.7 Å off its site, and two O have formed a bond of 1.54 Å.", "At a charge of +2, HSE06 leaves a force of 1.4 eV/Å, net of any in the perfect cell, on an atom, so that state might gain up to some tenths of an eV by relaxing. With self-interaction taken out, the study in r²SCAN traps a hole 0.35 eV from the valence-band top, at a charge of +1. Methods can differ by half an eV or more on such a carrier, even on one structure.", "HSE06 often makes so wide a gap too narrow, by a few tenths of an eV or, in the widest, by over 2 eV, so levels may lie further from one edge or both than is given, and one just inside the true gap may be missed.", "The remaining notes are on the crystal's structure and ground state.", "The crystal lies 116 meV per atom above another structure of this formula, a measured one (COD 1528988) in space group P2_1/c."]}, "run_times": {"this_property": ["Our DFT code, r²SCAN single point (12 atoms, 72 k-points): 4 s on 4 vCPUs (Intel Xeon 6975P-C).", "Our DFT code, HSE06 single point (12 atoms, 54 k-points): 21 s on 16 vCPUs (AMD EPYC).", "Our DFT code, r²SCAN single point with band energies (12 atoms, 250 k-points, bands at 4 k-points): 8 s on 4 vCPUs (AMD EPYC 9R45).", "Our DFT code, r²SCAN DFPT Γ-point phonons, permittivity and Born charges with their ground state (12 atoms, 72 k-points, further k-points of its own for the field's response): 21 s on 16 vCPUs (AMD EPYC).", "pydefect, finite-size charge corrections, 23 runs: 2 to 5 s each on 4 vCPUs, summing to 60 s.", "Its runs, timed or not, include those on the perfect crystal, and the semilocal search for the defect's structures."]}}